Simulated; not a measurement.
{"material": "Pd on 3C-SiC(001)", "family": "contacts to silicon carbide", "design": {"semiconductor": "3C-SiC", "face": "(001)", "contact": "Pd"}, "name": "Pd on 3C-SiC(001)", "semiconductor": "3C-SiC", "semiconductor_face": "(001)", "contact": "Pd", "contact_structure": "fcc", "contact_space_group": "Fm-3m", "spin": "none, so any magnetic order is left out", "terminating_element": null, "segregated_element": null, "method": "Periodic cells of alternating semiconductor and contact, each with two interfaces and its own orientation of the contact, which takes the strain. The learned potential PET-MAD chose each cell's endings and arrangement. Our DFT code then relaxed all but the semiconductor's middle in r²SCAN (PAW, 480 eV). A barrier joins r²SCAN's Fermi level to the bulk's HSE06 band edges through the electrostatic potential in that middle, with spin–orbit coupling in the valence edge. It and the interface energy are means of the cell's two interfaces. The interface energy is against the bulk semiconductor and the strained contact, whose strain energy is the learned potential's, at the chemical potentials given, which are in the middle of any range that is left free, and against the pure element for any added atoms. That with no reservoir has each cell at the potentials that favour it least, of those that the two crystals allow. A relaxation has settled once its forces are under 0.12 eV/Å and the next step promises under 0.03 eV, or once they are under 0.35 eV/Å and two steps have gained under 0.03 eV.", "check_against_measurements": {"summary": "This method failed its comparison with measurements on such contacts. Against 8 published barriers of cleanly laid or reacted contacts on bare 6H-SiC, it was 0.39 eV off (root mean square), and 0.18 eV too high on average. Seven more, on oxygen-covered 3C-SiC, were 0.71 eV too low. Over all 15, the difference between two contacts was 0.51 eV off, which is worse than the 0.41 eV of predicting none, and had the right sign in only 12 of 23 pairs that differ by 0.2 eV or more. Most compounds, and interface energies, are unchecked. The calculated gaps are 0.11 to 0.14 eV under the measured ones in Hara's thesis (Kyoto University). So these values are this method's, and aren't known to be a real contact's.", "properties": {}}, "notes": ["every interface is clean and at 0 K; the search lets the outer 3 to 4 Å of each crystal mix, which for a reactive metal can take up most or all of the contact, as that may be only 11 Å thick", "the search is short and can miss the lowest arrangement, and the barriers have no image lowering or band bending", "the k-mesh is shifted to leave out the zone's centre, so states at a band's very edge aren't sampled; a negative barrier means that the Fermi level lies in the band, and its size is rough", "VASP supplied the band edges' small steps from the k-mesh to the true extrema, and the spin–orbit shift"], "caution": "Some of these results are doubtful; see the notes after them.", "electron_barrier_eV": 0.82, "hole_barrier_eV": 1.4, "hse06_band_gap_eV": 2.22, "interface_energy_J_per_m2": -0.16, "interface_energy_with_no_reservoir_J_per_m2": 0.29, "values_are": "means over the cells", "cells_without_a_result": 0, "barrier_standard_error_eV": 0.27, "barrier_standard_error_is": "from the 0.27 eV by which such a contact's cells usually scatter", "chemical_potentials_against_the_elements_eV": {"Si": -0.36, "C": -0.36, "Pd": 0.0}, "cells": [{"contact_face": "(100)", "contact_strains_percent": [-0.4, -0.4], "area_angstrom2": 37.9, "formula": "C40Pd34Si46", "electron_barrier_eV": 0.82, "hole_barrier_eV": 1.4, "interface_energy_J_per_m2": -0.16, "rough_electron_barriers_at_the_semiconductors_upper_and_lower_faces_from_the_field_in_its_middle_eV": [0.68, 0.96], "k_mesh": [4, 4, 1], "largest_force_eV_per_angstrom": 0.054, "relaxation_settled": true, "thickest_mixed_layer_angstrom": 1.6, "contact_atoms": 34, "contact_atoms_over_3.6_angstrom_from_the_semiconductors": 15, "structure_from_the_learned_potential": {"lattice_angstrom": [[6.157, 0.0, 0.0], [0.0, 6.157, 0.0], [1.717, 0.152, 38.281]], "species": ["Pd", "Pd", "Pd", "Pd", "Pd", "Si", "Pd", "Pd", "Pd", "Pd", "Si", "Si", "Si", "Si", "C", "C", "C", "C", "Si", "Si", "Si", "Si", "C", "C", "C", "C", "Si", "Si", "Si", "Si", "C", "C", "C", "C", "Si", "Si", "Si", "Si", "C", "C", "C", "C", "Si", "Si", "Si", "Si", "C", "C", "C", "C", "Si", "Si", "Si", "Si", "C", "C", "C", "C", "Si", "Si", "Si", "Si", "C", "C", "C", "C", "Si", "Si", "Si", "Si", "C", "C", "C", "C", "Si", "Si", "Si", "Si", "C", "C", "C", "C", "Si", "Si", "Si", "Si", "C", "C", "C", "C", "Si", "Si", "Si", "Si", "Pd", "Pd", "Pd", "Pd", "Pd", "Si", "Pd", "Pd", "Pd", "Pd", "Pd", "Pd", "Pd", "Pd", "Pd", "Pd", "Pd", "Pd", "Pd", "Pd", "Pd", "Pd", "Pd", "Pd", "Pd", "Pd"], "cartesian_positions_angstrom": [[4.045, 1.2, -14.527], [5.19, 4.972, -14.525], [2.724, 3.671, -14.512], [0.354, 2.505, -14.51], [1.54, 0.008, -14.259], [4.617, 3.083, -13.19], [6.087, 1.297, -12.136], [3.15, 4.872, -12.139], [0.131, 4.625, -12.132], [2.948, 1.537, -12.132], [4.666, 4.647, -10.388], [4.569, 1.521, -10.388], [1.598, 4.641, -10.352], [1.483, 1.528, -10.351], [4.616, 3.084, -9.302], [1.539, 3.084, -9.27], [4.617, 0.005, -9.252], [1.539, 0.005, -9.227], [3.083, 3.08, -8.185], [6.151, 3.086, -8.186], [6.153, 0.006, -8.161], [3.081, 6.16, -8.161], [3.079, 4.614, -7.084], [6.155, 1.552, -7.084], [3.084, 1.547, -7.083], [6.15, 4.618, -7.084], [1.537, 4.617, -5.993], [1.54, 1.545, -5.994], [4.619, 1.544, -5.988], [4.616, 4.617, -5.988], [1.539, 0.002, -4.904], [1.539, 3.08, -4.9], [4.617, 0.002, -4.901], [4.618, 3.08, -4.897], [3.079, 3.079, -3.81], [3.079, 0.0, -3.81], [6.157, 3.079, -3.81], [6.157, 0.0, -3.81], [3.079, 4.618, -2.721], [3.079, 1.539, -2.721], [6.157, 4.618, -2.721], [6.157, 1.539, -2.721], [4.618, 1.539, -1.633], [4.618, 4.618, -1.633], [1.539, 1.539, -1.633], [1.539, 4.618, -1.633], [4.618, 3.079, -0.544], [4.618, 0.0, -0.544], [1.539, 3.079, -0.544], [1.539, 0.0, -0.544], [0.0, 0.0, 0.544], [0.0, 3.079, 0.544], [3.079, 0.0, 0.544], [3.079, 3.079, 0.544], [0.0, 1.539, 1.633], [0.0, 4.618, 1.633], [3.079, 1.539, 1.633], [3.079, 4.618, 1.633], [1.539, 4.618, 2.721], [1.539, 1.539, 2.721], [4.618, 4.618, 2.721], [4.618, 1.539, 2.721], [1.539, 0.0, 3.81], [1.539, 3.079, 3.81], [4.618, 0.0, 3.81], [4.618, 3.079, 3.81], [3.079, 3.075, 4.895], [3.079, -0.001, 4.897], [6.157, 3.075, 4.9], [6.157, -0.001, 4.901], [3.079, 4.614, 5.981], [-0.0, 4.614, 5.99], [3.079, 1.538, 5.99], [6.155, 1.538, 5.999], [4.612, 4.611, 7.072], [1.546, 4.613, 7.071], [1.544, 1.539, 7.083], [4.612, 1.537, 7.087], [1.55, 6.148, 8.165], [4.609, 6.142, 8.171], [1.547, 3.084, 8.177], [4.608, 3.084, 8.179], [0.004, 6.132, 9.233], [6.158, 3.091, 9.251], [3.077, 6.138, 9.272], [3.077, 3.089, 9.285], [0.005, 1.523, 10.275], [6.157, 4.621, 10.361], [3.091, 1.532, 10.363], [3.059, 4.618, 10.412], [1.515, 1.462, 11.387], [4.666, 1.52, 11.411], [4.617, 4.705, 11.49], [1.509, 4.593, 11.545], [5.037, 3.069, 13.117], [1.407, 2.826, 13.182], [1.287, 0.076, 13.234], [4.769, 0.148, 13.266], [3.022, 4.507, 14.08], [3.658, 2.019, 14.67], [5.773, 1.349, 15.587], [0.804, 5.111, 15.743], [1.897, 2.668, 15.921], [3.267, 0.154, 15.937], [4.64, 3.818, 15.96], [0.177, 3.238, 17.902], [3.886, 1.994, 17.859], [1.374, 0.777, 17.841], [5.146, 5.718, 17.843], [2.633, 4.475, 17.872], [4.472, 3.857, 19.836], [2.031, 2.615, 19.837], [5.721, 1.386, 19.847], [3.261, 0.162, 19.809], [0.792, 5.099, 19.842], [2.645, 4.499, 21.811], [0.177, 3.241, 21.777], [3.866, 1.98, 21.818], [1.447, 0.768, 21.813], [5.066, 5.71, 21.811]]}, "structure_relaxed_in_r2scan": {"lattice_angstrom": [[6.157, 0.0, 0.0], [0.0, 6.157, 0.0], [1.72, 0.165, 38.262]], "species": ["Pd", "Pd", "Pd", "Pd", "Pd", "Si", "Pd", "Pd", "Pd", "Pd", "Si", "Si", "Si", "Si", "C", "C", "C", "C", "Si", "Si", "Si", "Si", "C", "C", "C", "C", "Si", "Si", "Si", "Si", "C", "C", "C", "C", "Si", "Si", "Si", "Si", "C", "C", "C", "C", "Si", "Si", "Si", "Si", "C", "C", "C", "C", "Si", "Si", "Si", "Si", "C", "C", "C", "C", "Si", "Si", "Si", "Si", "C", "C", "C", "C", "Si", "Si", "Si", "Si", "C", "C", "C", "C", "Si", "Si", "Si", "Si", "C", "C", "C", "C", "Si", "Si", "Si", "Si", "C", "C", "C", "C", "Si", "Si", "Si", "Si", "Pd", "Pd", "Pd", "Pd", "Pd", "Si", "Pd", "Pd", "Pd", "Pd", "Pd", "Pd", "Pd", "Pd", "Pd", "Pd", "Pd", "Pd", "Pd", "Pd", "Pd", "Pd", "Pd", "Pd", "Pd", "Pd"], "cartesian_positions_angstrom": [[4.031, 1.21, -14.559], [5.194, 4.971, -14.555], [2.73, 3.672, -14.536], [0.343, 2.498, -14.534], [1.539, 0.009, -14.306], [4.616, 3.084, -13.201], [6.082, 1.325, -12.147], [3.151, 4.834, -12.145], [0.079, 4.658, -12.14], [3.004, 1.497, -12.135], [4.656, 4.643, -10.366], [4.58, 1.517, -10.364], [1.58, 4.627, -10.365], [1.499, 1.533, -10.366], [4.618, 3.08, -9.287], [1.539, 3.079, -9.275], [4.619, 0.001, -9.239], [1.539, 0.001, -9.242], [3.081, 3.077, -8.187], [6.155, 3.082, -8.186], [6.16, 0.002, -8.163], [3.077, 6.157, -8.164], [3.076, 4.612, -7.083], [6.159, 1.547, -7.083], [3.082, 1.544, -7.083], [6.153, 4.614, -7.082], [1.538, 4.615, -5.994], [1.541, 1.544, -5.994], [4.62, 1.543, -5.994], [4.616, 4.615, -5.993], [1.539, 0.001, -4.903], [1.54, 3.079, -4.898], [4.618, 0.001, -4.902], [4.618, 3.079, -4.897], [3.079, 3.079, -3.81], [3.079, 0.0, -3.81], [6.157, 3.079, -3.81], [6.157, 0.0, -3.81], [3.079, 4.618, -2.721], [3.079, 1.539, -2.721], [6.157, 4.618, -2.721], [6.157, 1.539, -2.721], [4.618, 1.539, -1.633], [4.618, 4.618, -1.633], [1.539, 1.539, -1.633], [1.539, 4.618, -1.633], [4.618, 3.079, -0.544], [4.618, 0.0, -0.544], [1.539, 3.079, -0.544], [1.539, 0.0, -0.544], [0.0, 0.0, 0.544], [0.0, 3.079, 0.544], [3.079, 0.0, 0.544], [3.079, 3.079, 0.544], [0.0, 1.539, 1.633], [0.0, 4.618, 1.633], [3.079, 1.539, 1.633], [3.079, 4.618, 1.633], [1.539, 4.618, 2.721], [1.539, 1.539, 2.721], [4.618, 4.618, 2.721], [4.618, 1.539, 2.721], [1.539, 0.0, 3.81], [1.539, 3.079, 3.81], [4.618, 0.0, 3.81], [4.618, 3.079, 3.81], [3.079, 3.076, 4.898], [3.079, -0.001, 4.9], [6.157, 3.076, 4.902], [6.157, -0.002, 4.904], [3.079, 4.614, 5.985], [0.0, 4.614, 5.996], [3.079, 1.538, 5.994], [6.156, 1.538, 6.002], [4.612, 4.609, 7.081], [1.547, 4.611, 7.08], [1.544, 1.538, 7.091], [4.612, 1.534, 7.094], [1.551, 6.146, 8.171], [4.609, 6.139, 8.176], [1.547, 3.081, 8.182], [4.609, 3.08, 8.185], [0.004, 6.13, 9.242], [6.157, 3.088, 9.261], [3.077, 6.135, 9.279], [3.076, 3.085, 9.292], [0.008, 1.519, 10.287], [6.157, 4.617, 10.368], [3.088, 1.527, 10.367], [3.061, 4.613, 10.412], [1.518, 1.459, 11.404], [4.661, 1.519, 11.412], [4.61, 4.694, 11.502], [1.517, 4.597, 11.548], [5.042, 3.05, 13.146], [1.434, 2.829, 13.195], [1.273, 0.059, 13.242], [4.768, 0.168, 13.273], [3.026, 4.537, 14.084], [3.655, 2.046, 14.697], [5.768, 1.372, 15.588], [0.805, 5.138, 15.774], [1.902, 2.695, 15.929], [3.26, 0.173, 15.936], [4.632, 3.834, 15.976], [0.177, 3.252, 17.909], [3.88, 2.0, 17.872], [1.355, 0.796, 17.833], [5.144, 5.735, 17.841], [2.637, 4.496, 17.88], [4.473, 3.863, 19.819], [2.017, 2.628, 19.818], [5.72, 1.398, 19.842], [3.265, 0.172, 19.783], [0.793, 5.117, 19.832], [2.658, 4.506, 21.767], [0.176, 3.255, 21.739], [3.848, 1.992, 21.77], [1.447, 0.77, 21.776], [5.076, 5.727, 21.773]]}}], "notes_on_the_results": {"notes": ["in its cell the two crystals have mixed, so the interface isn't abrupt: the barrier there is that of the mixed layer found, and not of the contact's own crystal and face, and the interface energy includes the heat of that reaction, as far as this thin cell and short search let it go", "the search could add or remove atoms at the chemical potentials given, as if from a reservoir, and the interface energy includes what that gained; had the two crystals been their only source, with pure elements left over, the same cells would give 0.29 J/m², or less if those elements reacted in turn"]}, "run_times": ["structure search with the learned potential PET-MAD (120 atoms): 1,118 s on 16 vCPUs (AMD EPYC).", "r²SCAN relaxation in our DFT code (120 atoms): 90 s on 16 vCPUs (Intel Xeon).", "r²SCAN single point in our DFT code (120 atoms): 474 s on 16 vCPUs (Intel Xeon)."]}